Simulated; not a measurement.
{"formula": "ZrCu2Al2", "space_group": "I4/mmm", "property": "electric field gradients and quadrupole couplings", "method": {"name": "r²SCAN", "program": "dft", "known_error": "In our tests on 74 crystals, 83 quadrupole couplings of various elements lay typically 10% from the measured ones, and within 25% four times in five, though small ones can be far off."}, "notes": ["The gradients are for atoms at rest. Vzz is the tensor's principal value of largest size. A coupling is the size of eQVzz/h, for the isotope's tabulated quadrupole moment Q (Stone, IAEA, INDC(NDS)-0833, 2021)."], "caution": "Some of these results are doubtful; see the notes after them.", "structure": {"cell": {"a": 3.904, "c": 10.217}, "sites": [["Zr", "2a", 0, 0, 0], ["Cu", "4e", 0, 0, 0.3893], ["Al", "4d", 0, 0.5, 0.25]], "relaxed_in": "r²SCAN", "starting_structure": "a calculated one from the Alexandria database"}, "values": {"sites": {"Zr": {"Vzz_1e21_V_per_m2": 4.99, "asymmetry": 0.0, "isotope": "91Zr", "quadrupole_coupling_size_MHz": 21.2, "highest_NQR_line_MHz": 6.37}, "Cu": {"Vzz_1e21_V_per_m2": 0.44, "asymmetry": 0.0, "Vzz_axis": "along c (towards a neighbouring Cu)", "isotope": "63Cu", "quadrupole_coupling_size_MHz": 2.33, "highest_NQR_line_MHz": 1.16}, "Al": {"Vzz_1e21_V_per_m2": -0.81, "asymmetry": 0.0, "isotope": "27Al", "quadrupole_coupling_size_MHz": 2.86, "highest_NQR_line_MHz": 0.858}}}, "ground_state": {"method": "r²SCAN", "program": "dft", "energy_above_hull_meV_per_atom": 96, "magnetic_order": "none"}, "notes_on_the_results": {"notes": ["By Löwdin's projections, Cu's d orbitals hold 9.69 electrons, and dxy + dx²−y² − (dxz + dyz)/2 − dz² is −0.02, with z along the axis of Vzz. These counts move charge from anions to cations, so they compare only between sites with like neighbours, and to about 0.03 electron. A positive imbalance makes Vzz more positive, but uneven p orbitals, which aren't counted, often outweigh it.", "At Zr and Al, a coarser mesh of k-points may change the gradient by up to a quarter, or by 0.04 × 10²¹ V/m² where it is small."]}, "run_times": {"this_property": ["r²SCAN single point with electric field gradients, 2 runs (5 atoms): 27 s (2,304 k-points) and 50 s (5,400 k-points) on 4 vCPUs (Intel Xeon).", "r²SCAN single point (5 atoms, 1,125 k-points): 19 s on 4 vCPUs (Intel Xeon).", "Together these used 6.4 vCPU-minutes."]}}